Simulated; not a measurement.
{"material": "amorphous Hf₇₂Si₂₈ oxide", "nominal_atomic_percent": {"Hf": 24.0, "O": 66.67, "Si": 9.33}, "how_its_cells_were_made": "The learned potential PET-MAD-S 1.6 cooled 6 melts of about 100 atoms (starting temperature 4200 to 4500 K) at 93 to 98 K/ps, with its pressure corrected to DFT's, to 45% of their starting temperature, and then to 300 K in a few ps. VASP, in r²SCAN+rVV10 without spin, then relaxed each glass's atoms and volume at 0 K. Springs kept the hot anions from pairing. So fast a quench leaves more disorder than a real glass has, and the composition may really crystallise or unmix.", "cell": "Number 2 of 6. One cell's values scatter about the glass's.", "atoms_in_the_cell": {"Hf": 24, "O": 68, "Si": 10}, "structure": {"method": "A learned potential's quench, last relaxed in r²SCAN+rVV10 by our DFT code.", "cubic_cell_side_angstrom": 10.889, "positions_angstrom": {"Hf": [[0.78, 4.86, 5.9], [7.99, 4.61, 0.19], [2.09, 3.4, 9.61], [9.73, 3.09, 7.72], [0.97, 1.39, 1.17], [9.82, 6.44, 2.4], [6.24, 3.0, 5.79], [6.2, 1.59, 8.88], [1.0, 9.54, 7.2], [5.98, 6.95, 4.94], [2.71, 6.49, 3.05], [3.48, 1.29, 3.64], [0.0, 6.09, 8.65], [3.84, 5.52, 6.99], [5.72, 4.09, 2.83], [3.61, 9.02, 5.43], [7.7, 5.53, 7.91], [5.12, 5.06, 9.96], [0.16, 1.3, 4.78], [8.16, 7.99, 10.31], [0.42, 8.8, 10.44], [6.25, 7.32, 1.91], [5.05, 8.81, 8.35], [3.12, 0.2, 9.17]], "O": [[3.25, 1.5, 1.61], [7.52, 7.09, 6.33], [3.97, 9.43, 10.18], [1.73, 8.71, 5.6], [7.57, 0.82, 9.98], [5.59, 2.51, 1.6], [5.69, 5.43, 7.99], [9.4, 9.8, 10.07], [1.7, 6.0, 7.27], [1.43, 5.82, 4.4], [9.65, 1.39, 8.68], [7.95, 3.6, 1.93], [0.53, 8.03, 8.43], [3.93, 10.4, 4.05], [1.4, 1.34, 3.21], [1.29, 10.23, 9.22], [8.13, 10.11, 4.78], [2.05, 7.82, 0.04], [4.73, 2.46, 7.06], [3.95, 7.19, 4.52], [3.08, 9.9, 7.39], [5.35, 4.93, 5.58], [10.13, 7.12, 10.37], [8.09, 9.7, 7.26], [5.78, 9.46, 6.14], [7.21, 6.09, 9.83], [4.39, 7.04, 9.75], [4.21, 7.52, 1.44], [1.2, 3.4, 0.82], [9.87, 8.48, 5.99], [6.79, 8.41, 8.91], [10.54, 8.28, 1.64], [4.62, 1.46, 10.2], [5.97, 5.23, 0.98], [1.92, 8.41, 3.01], [6.51, 3.5, 9.8], [4.4, 7.49, 6.9], [1.05, 10.24, 1.26], [9.09, 4.53, 9.19], [10.62, 9.94, 3.72], [5.17, 10.86, 8.4], [10.78, 2.93, 5.92], [6.94, 1.06, 6.45], [6.93, 8.72, 0.73], [1.0, 5.93, 1.89], [6.63, 5.86, 3.43], [7.44, 3.39, 4.28], [2.51, 1.47, 5.48], [1.98, 1.48, 10.35], [2.7, 3.91, 6.14], [9.07, 7.75, 3.71], [9.92, 5.3, 6.91], [3.77, 3.73, 0.09], [10.02, 1.21, 0.37], [2.52, 1.93, 8.06], [10.88, 0.11, 6.31], [7.71, 3.57, 7.17], [1.25, 5.31, 10.17], [3.92, 4.91, 2.83], [8.18, 6.53, 1.24], [6.15, 8.32, 3.58], [9.94, 4.82, 0.85], [0.58, 3.8, 8.33], [4.93, 2.53, 4.24], [9.64, 2.09, 3.55], [3.52, 4.51, 8.69], [9.66, 4.79, 3.63], [8.99, 7.26, 8.25]], "Si": [[3.63, 7.97, 10.88], [8.59, 8.18, 6.99], [9.4, 9.1, 4.5], [0.67, 9.22, 2.49], [7.14, 10.37, 6.1], [4.32, 2.3, 0.68], [8.78, 3.45, 3.34], [9.18, 0.57, 10.03], [0.64, 4.9, 0.72], [3.14, 2.42, 6.65]]}}, "density": {"method": "The volume that VASP's r²SCAN+rVV10 gave after the learned potential's quench.", "known_error": "It was 4% from the measured density (root mean square) in 45 oxide glasses and dense films.", "g_per_cm3": 7.27}, "thermal_conductivity": {"method": "Calculated by the harmonic theory of Allen and Feldman, in r²SCAN+rVV10 without spin, by our plane-wave PAW DFT code. That relaxed the cell's atoms again at its volume, to 0.003 eV/Å, and found its force constants by perturbation theory, at 500 eV and Γ. They were interpolated to 4×4×4 wavevectors, with the long-ranged forces of the Born charges. A mode's diffusivity sums its couplings to the others by the heat flux, and we gave that sum's delta function a Gaussian's standard deviation of 1.2 meV, which is four spacings of the lower half of the modes. The modes have Bose–Einstein statistics, and the structure is frozen at every temperature. Anharmonicity, the long free paths of sound waves, any electrons' heat and a film's interfaces are left out.", "known_error": "It usually reads low, and it failed its check on films. For about 55 bulk oxide glasses at room temperature, it gave a median 0.8 of the measured value, and 0.65 to 1.1 for eight in ten. About a quarter of those were measured as diffusivities, which we multiplied by our own heat capacities. For 19 oxide and nitride films the median was 0.8 too, but that range was 0.5 to 1.6, and it predicted the changes between one laboratory's films no better than assuming none. In–Zn and In–Ga–Zn oxides read 0.45 to 0.75, and no oxide of Hf or Zr could be checked. Other temperatures are nearly unchecked, and the cold values can be much lower still, as Si₃N₄'s was at 100 K.", "at_300_k_w_per_m_k": 0.684, "along_x_y_and_z_at_300_k_w_per_m_k": [0.711, 0.633, 0.707], "by_temperature_w_per_m_k": {"100 K": 0.35, "150 K": 0.474, "200 K": 0.565, "250 K": 0.633, "300 K": 0.684, "400 K": 0.75, "500 K": 0.79, "600 K": 0.815}}, "dielectric_response": {"method": "Perturbation theory in r²SCAN+rVV10 by our DFT code, on a shifted 2×2×2 mesh, with the ions' part from the harmonic modes at Γ. One soft mode can dominate that part in a cell.", "known_error": "These weren't themselves checked against measurements. In 356 oxide cells both constants were a median 2% above those of a method in VASP, whose static constant erred by about 25% against measured oxides. That one was 1.6 to 1.8 times too high for five of nine films with much La or Zr, and only 0.4 to 0.6 of the four highest measured constants, those of Nb₂O₅, SrTa₂O₆, LaLuO₃ and a bismuth borate.", "electronic_dielectric_constant": 3.68, "static_dielectric_constant": 13.4, "mean_born_charges_e": {"Hf": 4.82, "O": -2.23, "Si": 3.57}}, "run_times": ["r²SCAN+rVV10 relaxation, perturbation theory with a field and Allen–Feldman sums in our DFT code (102 atoms): 812 s on 16 vCPUs (AMD EPYC)."]}